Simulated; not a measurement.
{"formula": "Ba4Y2Fe2O11", "space_group": "Pmc2_1", "property": "surface energy and band edges", "of": {"face": "(1 0 0)", "terminations": ["BaO, with Ba at 0.08 Å beneath it as cut", "YFeO4, with BaO at 1.85 Å beneath it as cut"]}, "method": {"name": "r²SCAN+U (U = 2.5 eV on Fe) on a slab", "program": "dft"}, "notes": ["The cut breaks 21.8 Ba–O (2.71 to 3.09 Å), 2.7 Fe–O (1.86 Å) and 2.7 Y–O (2.39 Å) bonds per nm², for the two new faces together.", "The slab's two sides differ, so its energy and stress are their means, and any pair of numbers is in the order of the terminations.", "With a U, the d or f electrons at a face may have several states, and no other was sought.", "The slab is bare and stoichiometric. A learned potential (PET-OMat) chose its cut.", "The remaining notes are on the crystal's structure and ground state.", "In our tests on oxides, the gap in r²SCAN with a U missed measured ones by 0.5 eV on average, and was about as often too wide as too narrow.", "r²SCAN+U can choose the wrong magnetic order, or give one to a crystal that really has none."], "caution": "Some of these results are doubtful; see the notes after them.", "values": {"mean_surface_energy_J_per_m2": null, "ionisation_energy_eV": null, "electron_affinity_eV": null}, "structure": {"cell": {"a": 8.117, "b": 12.127, "c": 6.06}, "sites": [["Ba", "4c", 0.2276, 0.1071, 0], ["Ba", "4c", 0.2378, 0.3685, 0.4735], ["Y", "2a", 0, 0.3738, 0.9747], ["Y", "2b", 0.5, 0.1253, 0.502], ["Fe", "2a", 0, 0.1379, 0.485], ["Fe", "2b", 0.5, 0.3408, 0.9761], ["O", "2a", 0, 0.0199, 0.2951], ["O", "2a", 0, 0.2364, 0.729], ["O", "2a", 0, 0.2534, 0.2499], ["O", "2a", 0, 0.4873, 0.698], ["O", "2b", 0.5, 0.0198, 0.7909], ["O", "2b", 0.5, 0.2529, 0.2154], ["O", "2b", 0.5, 0.2912, 0.6982], ["O", "4c", 0.2276, 0.1286, 0.5083], ["O", "4c", 0.2929, 0.3939, 0.9911]], "relaxed_in": "r²SCAN+U (U = 2.5 eV on Fe)", "starting_structure": "a measured one from the Crystallography Open Database", "slab": {"atoms": 114, "thickness_A": 24.4, "surface_cell": {"a": 6.06, "b": 12.13, "gamma": 90.0}}}, "ground_state": {"method": "r²SCAN+U", "program": "dft", "energy_above_hull_meV_per_atom": 12, "magnetic_order": "ferrimagnetic"}, "notes_on_the_results": {"notes": ["As cut, the slab has an electric field inside, from a polar cut or from charge that passes between its sides, and it wasn't relaxed. Another termination of this face needn't have one. Such a field tilts a slab's levels, and makes its energy depend on its thickness. So its figures are unreliable, and none is given as a value."], "on_the_method": {"known_error": "None applies, since it gives no value."}}, "run_times": {"this_property": ["The learned potential PET-OMat, first guess at the structure, which DFT may not use (38 atoms): 10 s on 4 vCPUs (Intel Xeon).", "The learned potential PET-OMat, screening and relaxations of candidate slabs, 4 runs: from 86 s (at most 96 atoms, 1 face) to 7.0 min (at most 200 atoms, 8 faces) on 16 vCPUs (AMD EPYC), summing to 14 min.", "r²SCAN+U relaxation in a fixed cell, 10 runs (spin-polarised): from 56 s (38 atoms, 12 k-points, cell with vacuum, 8 steps) to 30 min (76 atoms, 18 k-points, cell with vacuum, 9 steps) on 16 vCPUs, summing to 1.9 h.", "r²SCAN+U relaxation in a fixed cell (38 atoms, 360 k-points, spin-polarised, 7 steps): 11 min on 32 vCPUs (Intel Xeon).", "r²SCAN+U single point, 14 runs (spin-polarised): from 13 s (38 atoms, 6 k-points, cell with vacuum) to 18 min (114 atoms, 15 k-points, cell with vacuum) on 16 vCPUs, summing to 64 min.", "r²SCAN+U single point, 3 runs (114 atoms, 45 k-points, spin-polarised, cell with vacuum): 17 to 42 min each on 32 vCPUs (Intel Xeon), summing to 86 min.", "r²SCAN+U single point with band energies, 4 runs (spin-polarised): from 21 s (38 atoms, 32 k-points, bands at 1 k-point) to 17 min (114 atoms, 10 k-points, bands at 17 k-points, cell with vacuum) on 16 vCPUs, summing to 28 min.", "HSE06 single point with band energies (38 atoms, 18 k-points, bands at 7 k-points, spin-polarised): 3.6 min on 32 vCPUs (Intel Xeon).", "HSE06 single point (38 atoms, 6 k-points, spin-polarised, cell with vacuum): 83 min on 16 vCPUs (Intel Xeon).", "HSE06 single point, unfinished, 2 runs (76 atoms, spin-polarised, cell with vacuum): 7.5 h (8 k-points) and 7.5 h (6 k-points) on 32 vCPUs (Intel Xeon).", "Together these used 615 vCPU-hours.", "These runs were for 4 cuts of its faces together."]}}